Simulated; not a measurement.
{"formula": "MoCoGa", "space_group": "I4mm", "property": "Bader charges", "method": {"name": "r²SCAN, with Bader's analysis of the density", "program": "our DFT code", "known_error": "In our tests on over 100 crystals, our DFT code's and VASP's mean charges of an element differed by 0.01 e in the median, and by about 0.3 e at most, in perchlorates, where our DFT code's match a calculation with all the electrons."}, "notes": ["A Bader charge is not an oxidation state: in a salt it's usually smaller, and in an alloy it also counts how the atoms share the space.", "Our own script averages the atoms' charges, and gives any maximum of the density on a bond between two like atoms of a non-metal or metalloid to those atoms.", "Electrons between the atoms, as in an electride, count as an atom's unless the density has a maximum there.", "The remaining notes are on the crystal's structure and ground state.", "r²SCAN puts the magnetic metals Cr, Fe and Co too low in energy beside many of their compounds, so one that has been made can seem unstable, most of all where that element is among its competing phases.", "r²SCAN can give a metal moments that are too large, or that the real one lacks, and can choose the wrong order."], "values": {"mean_charges_e": {"Mo": 0.37, "Co": -0.38, "Ga": 0.01}, "mean_basin_volumes_Å3": {"Mo": 14.7, "Co": 11.9, "Ga": 12.8}}, "structure": {"cell": {"a": 2.813, "c": 9.968}, "sites": [["Mo", "2a", 0, 0, 0], ["Co", "2a", 0, 0, 0.3374], ["Ga", "2a", 0, 0, 0.691]], "relaxed_in": "r²SCAN", "starting_structure": "a calculated one from the Alexandria database"}, "ground_state": {"method": "r²SCAN", "program": "our DFT code", "energy_above_hull_meV_per_atom": 103, "magnetic_order": "antiferromagnetic"}, "run_times": {"this_property": ["Our DFT code, r²SCAN single point with Bader charges (6 atoms, 1,176 k-points, spin-polarised): 1.7 min on 4 vCPUs (AMD EPYC)."]}}